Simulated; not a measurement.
{"formula": "SnGeOF2", "space_group": "C2/m", "property": "Raman spectrum", "method": {"name": "harmonic modes at Γ, from force constants by displacements in r²SCAN+rVV10, and Born charges and Raman tensors by perturbation theory in r²SCAN, with Placzek's formula for a powder's areas at 532 nm and 300 K, off resonance", "program": "The DFT code, with our own scripts for the modes, their symmetries and their areas", "known_error": "In our tests on 40 insulators, half of 110 measured Raman lines were met within 1.4%, and nine in ten within 7%; the line of largest area was the one that is measured strongest in 8 of 10 crystals (whose spectra we took from memory), and no efficiency was set against a measured one."}, "notes": ["Strongest means of largest area. Widths aren't calculated, and a narrow line may stand taller.", "Only a few kinds of bond are examined in naming a mode's motion, so it may also stretch others.", "The values leave out spin–orbit coupling.", "The remaining notes are on the crystal's structure and ground state.", "The gap in r²SCAN+rVV10 is typically 20 to 30% too narrow, by our tests."], "values": {"lines_allowed_by_symmetry": 15, "strongest_line_cm-1": 227, "strongest_line_percent_of_area": 42, "strongest_line_efficiency_1e-9_per_cm_per_sr": 540, "total_efficiency_1e-9_per_cm_per_sr": 1300, "lines": [{"frequency_cm-1": 61, "symmetry": "Bg", "area_percent_of_strongest": 13, "kinetic_energy_and_motion": "Sn 68%, Ge 26%"}, {"frequency_cm-1": 70, "symmetry": "Ag", "area_percent_of_strongest": 9, "kinetic_energy_and_motion": "F 74%, O 25%"}, {"frequency_cm-1": 77, "symmetry": "Bg", "area_percent_of_strongest": 28, "kinetic_energy_and_motion": "Sn 90%"}, {"frequency_cm-1": 129, "symmetry": "Ag", "area_percent_of_strongest": 12, "kinetic_energy_and_motion": "Ge 72%"}, {"frequency_cm-1": 138, "symmetry": "Bg", "area_percent_of_strongest": 10, "kinetic_energy_and_motion": "F 67%, Sn 19%"}, {"frequency_cm-1": 146, "symmetry": "Bg", "area_percent_of_strongest": 7, "kinetic_energy_and_motion": "F 78%"}, {"frequency_cm-1": 146, "symmetry": "Ag", "area_percent_of_strongest": 12, "kinetic_energy_and_motion": "Ge 59%, Sn 35%"}, {"frequency_cm-1": 193, "symmetry": "Bg", "area_percent_of_strongest": 11, "kinetic_energy_and_motion": "F 73%, Ge 20%"}, {"frequency_cm-1": 227, "symmetry": "Ag", "area_percent_of_strongest": 100, "kinetic_energy_and_motion": "Sn 50%, Ge 24%, O 16%"}, {"frequency_cm-1": 259, "symmetry": "Ag", "area_percent_of_strongest": 4, "kinetic_energy_and_motion": "F 90%"}, {"frequency_cm-1": 323, "symmetry": "Ag", "area_percent_of_strongest": 12, "kinetic_energy_and_motion": "O 44%, F 27%, Ge 22%"}, {"frequency_cm-1": 339, "symmetry": "Bg", "area_percent_of_strongest": 6, "kinetic_energy_and_motion": "F 70%, Ge 27%; stretches Ge–F"}, {"frequency_cm-1": 389, "symmetry": "Ag", "area_percent_of_strongest": 15, "kinetic_energy_and_motion": "F 80%, Ge 16%; stretches Ge–F"}, {"frequency_cm-1": 430, "symmetry": "Bg", "area_percent_of_strongest": 2, "kinetic_energy_and_motion": "O 95%"}, {"frequency_cm-1": 673, "symmetry": "Ag", "area_percent_of_strongest": 1, "kinetic_energy_and_motion": "O 91%; stretches Ge–O"}], "optical_modes_by_where_symmetry_allows_them": {"Raman": "8Ag + 7Bg", "infrared": "5Au + 7Bu"}, "mean_electronic_permittivity": 3.99}, "structure": {"cell": {"a": 8.972, "b": 7.93, "c": 4.856, "beta": 99.46}, "sites": [["Sn", "4g", 0, 0.2106, 0], ["Ge", "4i", 0.2717, 0, 0.5016], ["O", "4i", 0.1117, 0, 0.2104], ["F", "8j", 0.1771, 0.1693, 0.6989]], "relaxed_in": "r²SCAN+rVV10", "starting_structure": "a calculated one, made by putting other elements into a structure from the Materials Project or the Crystallography Open Database and relaxing it with the learned potential PET-OMat"}, "ground_state": {"method": "r²SCAN+rVV10", "program": "dft", "energy_above_hull_meV_per_atom": 85, "magnetic_order": "none"}, "notes_on_the_results": {"notes": ["In the vibration at 227 cm⁻¹, with the largest move of an atom taken as 0.1 Å, the first-order changes of length include +0.03 Å for Ge–O (1.84 Å long) and +0.07 Å for Sn–O (2.12 Å long).", "A separate calculation of its harmonic spectrum, by frozen waves, found no imaginary mode at its own wavevectors."]}, "run_times": {"this_property": ["r²SCAN+rVV10 finite-difference Γ-point phonons with their ground state (10 atoms, 60 k-points): 52 s on 16 vCPUs (Intel Xeon).", "r²SCAN DFPT permittivity and Born charges with their ground state (10 atoms, 60 k-points, further k-points of its own for the field's response): 13 s on 16 vCPUs (AMD EPYC).", "r²SCAN DFPT Raman tensors and χ⁽²⁾ with their ground state (10 atoms, 36 k-points, 80-point k-mesh for the density and further k-points of its own for the field's response): 2.0 min on 16 vCPUs (Intel Xeon).", "Together these used 50 vCPU-minutes."]}}